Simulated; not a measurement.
{"series": "added O, on bare Al(111)", "what_changes": "the coverage", "about": "These values are gathered from the members' own records, and the series may have further members that aren't given here. A pair of members is compared in the methods that have both. The methods disagree on it if two put it in opposite orders, each by more than any stated margin, and it's otherwise too close to tell if one is within that margin. Signs are counted likewise. A percentage is null where the mean size is within the margin. Agreement between methods doesn't show that they're right.", "quantities": [{"quantity": "the mean energy of 1/2 O₂(g) → O(surface), in eV", "methods_and_checks": ["r²SCAN+rVV10, on the lowest structures that a search on learned potentials and DFT's relaxations found. A mean or a change counts from the starting surface. RPBE and rev-vdW-DF2 are single points on the r²SCAN+rVV10 structures and lattice, and of those only rev-vdW-DF2 has dispersion. The cell keeps the untreated lattice, so a modified layer can be strained. Energies have no zero-point, thermal or spin–orbit terms, and none is a barrier. Against measurements, r²SCAN+rVV10 overbound atoms on metals by a mean 12% of their bonds (28% for halogens), where RPBE erred by 5%, and its shifts of levels were off by 38%. Both missed our marks."], "members": [{"member": "1.2 per nm², or 1/12 for each (1×1) cell of the unreconstructed face", "note": "The added atoms lie on the surface, and break none of its back bonds.", "r²SCAN+rVV10": -4.57, "RPBE": -3.85, "rev-vdW-DF2": -4.39}, {"member": "3.6 per nm², or 1/4 for each (1×1) cell of the unreconstructed face", "note": "The added atoms lie on the surface, and break none of its back bonds.", "r²SCAN+rVV10": -4.79, "RPBE": -4.03, "rev-vdW-DF2": -4.59}, {"member": "4.8 per nm², or 1/3 for each (1×1) cell of the unreconstructed face", "note": "The added atoms lie on the surface, and break none of its back bonds.", "r²SCAN+rVV10": -4.83, "RPBE": -4.06, "rev-vdW-DF2": -4.62}, {"member": "7.3 per nm², or 1/2 for each (1×1) cell of the unreconstructed face", "note": "The added atoms lie on the surface, and break none of its back bonds.", "r²SCAN+rVV10": -4.89, "RPBE": -4.11, "rev-vdW-DF2": -4.68}, {"member": "10.9 per nm², or 3/4 for each (1×1) cell of the unreconstructed face", "note": "The added atoms lie on the surface, and break none of its back bonds.", "r²SCAN+rVV10": -4.99, "RPBE": -4.18, "rev-vdW-DF2": -4.76}, {"member": "14.5 per nm², or 1 for each (1×1) cell of the unreconstructed face", "note": "The added atoms lie on the surface, and break none of its back bonds.", "r²SCAN+rVV10": -5.1, "RPBE": -4.26, "rev-vdW-DF2": -4.85}, {"member": "21.8 per nm², or 3/2 for each (1×1) cell of the unreconstructed face", "note": "Back bonds broken in the cell: 26. Added atoms that lie beneath a neighbour: 6. Atoms other than H, N, O, S and halogens that lie over 1.2 Å from the starting places that they best match: 12 Al (up to 1.9 Å). With so many moved, another matching of the atoms could give far fewer broken and new bonds. New bonds among the surface's own atoms: 1 Al–Al.", "r²SCAN+rVV10": -5.16, "RPBE": -4.29, "rev-vdW-DF2": -4.94}, {"member": "29.0 per nm², or 2 for each (1×1) cell of the unreconstructed face", "note": "Back bonds broken in the cell: 72. Added atoms that lie beneath a neighbour: 24. Atoms other than H, N, O, S and halogens that lie over 1.2 Å from the starting places that they best match: 12 Al (up to 1.3 Å). With so many moved, another matching of the atoms could give far fewer broken and new bonds. The added atoms have parted a group of 12 of its own atoms from the rest, so which atom came from where is unsure.", "r²SCAN+rVV10": -5.24, "RPBE": -4.29, "rev-vdW-DF2": -5.06}], "agreement": {"margin": 0.03, "all methods": {"on_each_member's_sign": {"agree": 8, "disagree": 0}, "on_each_pair's_order": {"agree": 24, "disagree": 0, "too_close_to_tell": 4}}, "RPBE against r²SCAN+rVV10": {"on_each_member's_sign": {"agree": 8, "disagree": 0}, "on_each_pair's_order": {"agree": 24, "disagree": 0, "too_close_to_tell": 4}, "mean_difference": 0.812, "mean_absolute_difference_as_percent_of_the_mean_size": 16.4, "mean_absolute_difference_in_changes_between_members_as_percent_of_their_mean_size": 32.2}, "rev-vdW-DF2 against r²SCAN+rVV10": {"on_each_member's_sign": {"agree": 8, "disagree": 0}, "on_each_pair's_order": {"agree": 27, "disagree": 0, "too_close_to_tell": 1}, "mean_difference": 0.21, "mean_absolute_difference_as_percent_of_the_mean_size": 4.2, "mean_absolute_difference_in_changes_between_members_as_percent_of_their_mean_size": 10.7}}}, {"quantity": "the change of the work function, in eV", "methods_and_checks": [{"for": ["1.2 per nm², or 1/12 for each (1×1) cell of the unreconstructed face", "3.6 per nm², or 1/4 for each (1×1) cell of the unreconstructed face", "4.8 per nm², or 1/3 for each (1×1) cell of the unreconstructed face", "7.3 per nm², or 1/2 for each (1×1) cell of the unreconstructed face", "10.9 per nm², or 3/4 for each (1×1) cell of the unreconstructed face", "14.5 per nm², or 1 for each (1×1) cell of the unreconstructed face"], "about": "r²SCAN+rVV10, on the lowest structures that a search on learned potentials and DFT's relaxations found. A mean or a change counts from the starting surface. RPBE and rev-vdW-DF2 are single points on the r²SCAN+rVV10 structures and lattice, and of those only rev-vdW-DF2 has dispersion. The cell keeps the untreated lattice, so a modified layer can be strained. Energies have no zero-point, thermal or spin–orbit terms, and none is a barrier. Against measurements, r²SCAN+rVV10 overbound atoms on metals by a mean 12% of their bonds (28% for halogens), where RPBE erred by 5%, and its shifts of levels were off by 38%. Both missed our marks."}, {"for": ["21.8 per nm², or 3/2 for each (1×1) cell of the unreconstructed face", "29.0 per nm², or 2 for each (1×1) cell of the unreconstructed face"], "about": "r²SCAN+rVV10, on the lowest structures that a search on learned potentials and DFT's relaxations found. A mean or a change counts from the starting surface. RPBE and rev-vdW-DF2 are single points on the r²SCAN+rVV10 structures and lattice, and of those only rev-vdW-DF2 has dispersion. The cell keeps the untreated lattice, so a modified layer can be strained. Energies have no zero-point, thermal or spin–orbit terms, and none is a barrier. Against measurements, r²SCAN+rVV10 overbound atoms on metals by a mean 12% of their bonds (28% for halogens), where RPBE erred by 5%, and its shifts of levels were off by 38%. Both missed our marks. A rebuilt layer's shift of levels depends on the structure that its search ended in, which all the methods share. In 76 such layers a second search moved it by a mean 22% (0.24 eV) in r²SCAN+rVV10, and by up to 2 eV, with a change of sign. It moved 78 plain overlayers' shifts by a mean 4%, and seven of those by 0.05 to 0.5 eV."}], "members": [{"member": "1.2 per nm², or 1/12 for each (1×1) cell of the unreconstructed face", "r²SCAN+rVV10": -0.04, "RPBE": -0.04, "rev-vdW-DF2": -0.03}, {"member": "3.6 per nm², or 1/4 for each (1×1) cell of the unreconstructed face", "r²SCAN+rVV10": -0.07, "RPBE": -0.07, "rev-vdW-DF2": -0.03}, {"member": "4.8 per nm², or 1/3 for each (1×1) cell of the unreconstructed face", "r²SCAN+rVV10": -0.02, "RPBE": -0.02, "rev-vdW-DF2": 0.03}, {"member": "7.3 per nm², or 1/2 for each (1×1) cell of the unreconstructed face", "r²SCAN+rVV10": 0.09, "RPBE": 0.07, "rev-vdW-DF2": 0.15}, {"member": "10.9 per nm², or 3/4 for each (1×1) cell of the unreconstructed face", "r²SCAN+rVV10": 0.35, "RPBE": 0.3, "rev-vdW-DF2": 0.41}, {"member": "14.5 per nm², or 1 for each (1×1) cell of the unreconstructed face", "r²SCAN+rVV10": 0.81, "RPBE": 0.7, "rev-vdW-DF2": 0.85}, {"member": "21.8 per nm², or 3/2 for each (1×1) cell of the unreconstructed face", "r²SCAN+rVV10": 0.38, "RPBE": 0.32, "rev-vdW-DF2": 0.46}, {"member": "29.0 per nm², or 2 for each (1×1) cell of the unreconstructed face", "r²SCAN+rVV10": -1.36, "RPBE": -1.21, "rev-vdW-DF2": -1.15}], "agreement": {"margin": 0.03, "all methods": {"on_each_member's_sign": {"agree": 5, "disagree": 0, "too_close_to_tell": 3}, "on_each_pair's_order": {"agree": 25, "disagree": 0, "too_close_to_tell": 3}}, "RPBE against r²SCAN+rVV10": {"on_each_member's_sign": {"agree": 7, "disagree": 0, "too_close_to_tell": 1}, "on_each_pair's_order": {"agree": 25, "disagree": 0, "too_close_to_tell": 3}, "mean_difference": -0.0112, "mean_absolute_difference_as_percent_of_the_mean_size": 12.5, "mean_absolute_difference_in_changes_between_members_as_percent_of_their_mean_size": 12.2}, "rev-vdW-DF2 against r²SCAN+rVV10": {"on_each_member's_sign": {"agree": 5, "disagree": 0, "too_close_to_tell": 3}, "on_each_pair's_order": {"agree": 25, "disagree": 0, "too_close_to_tell": 3}, "mean_difference": 0.0688, "mean_absolute_difference_as_percent_of_the_mean_size": 17.6, "mean_absolute_difference_in_changes_between_members_as_percent_of_their_mean_size": 8.9}}}, {"quantity": "the energy to take off Al(g), in eV", "methods_and_checks": ["r²SCAN+rVV10. Each value is one local removal from the lowest structure that a search found, with ligands from within 5 Å. What stays behind was only relaxed, so a value is an upper bound, and can jump by several eV between members with the atom that was within reach and how well its hole heals. All the methods share those structures, so their agreement doesn't make such a jump a trend in etching. None has been checked against a measurement. RPBE and rev-vdW-DF2 are single points on the r²SCAN+rVV10 structures and lattice, and of those only rev-vdW-DF2 has dispersion. The cell keeps the untreated lattice, so a modified layer can be strained. Energies have no zero-point, thermal or spin–orbit terms, and none is a barrier."], "members": [{"member": "1.2 per nm², or 1/12 for each (1×1) cell of the unreconstructed face", "note": "Bonds cut: 9 Al–Al and 1 Al–O.", "r²SCAN+rVV10": 4.8, "RPBE": 3.99, "rev-vdW-DF2": 4.21}, {"member": "3.6 per nm², or 1/4 for each (1×1) cell of the unreconstructed face", "note": "Bonds cut: 9 Al–Al and 1 Al–O.", "r²SCAN+rVV10": 4.91, "RPBE": 4.11, "rev-vdW-DF2": 4.3}, {"member": "4.8 per nm², or 1/3 for each (1×1) cell of the unreconstructed face", "note": "Bonds cut: 9 Al–Al and 1 Al–O.", "r²SCAN+rVV10": 4.83, "RPBE": 3.99, "rev-vdW-DF2": 4.21}, {"member": "7.3 per nm², or 1/2 for each (1×1) cell of the unreconstructed face", "note": "Bonds cut: 9 Al–Al and 1 Al–O.", "r²SCAN+rVV10": 4.84, "RPBE": 4.01, "rev-vdW-DF2": 4.21}, {"member": "10.9 per nm², or 3/4 for each (1×1) cell of the unreconstructed face", "note": "Bonds cut: 9 Al–Al and 2 Al–O.", "r²SCAN+rVV10": 5.65, "RPBE": 4.66, "rev-vdW-DF2": 4.92}, {"member": "14.5 per nm², or 1 for each (1×1) cell of the unreconstructed face", "note": "Bonds cut: 9 Al–Al and 3 Al–O.", "r²SCAN+rVV10": 6.51, "RPBE": 5.19, "rev-vdW-DF2": 5.58}, {"member": "21.8 per nm², or 3/2 for each (1×1) cell of the unreconstructed face", "note": "Bonds cut: 6 Al–Al and 6 Al–O.", "r²SCAN+rVV10": 6.23, "RPBE": 4.2, "rev-vdW-DF2": 5.16}, {"member": "29.0 per nm², or 2 for each (1×1) cell of the unreconstructed face", "note": "Bonds cut: 6 Al–Al and 1 Al–O.", "r²SCAN+rVV10": 3.87, "RPBE": 3.17, "rev-vdW-DF2": 3.42}], "agreement": {"margin": 0.03, "all methods": {"on_each_member's_sign": {"agree": 8, "disagree": 0}, "on_each_pair's_order": {"agree": 24, "disagree": 1, "too_close_to_tell": 3}}, "RPBE against r²SCAN+rVV10": {"on_each_member's_sign": {"agree": 8, "disagree": 0}, "on_each_pair's_order": {"agree": 24, "disagree": 1, "too_close_to_tell": 3}, "mean_difference": -1.04, "mean_absolute_difference_as_percent_of_the_mean_size": 20.0, "mean_absolute_difference_in_changes_between_members_as_percent_of_their_mean_size": 44.2}, "rev-vdW-DF2 against r²SCAN+rVV10": {"on_each_member's_sign": {"agree": 8, "disagree": 0}, "on_each_pair's_order": {"agree": 25, "disagree": 0, "too_close_to_tell": 3}, "mean_difference": -0.704, "mean_absolute_difference_as_percent_of_the_mean_size": 13.5, "mean_absolute_difference_in_changes_between_members_as_percent_of_their_mean_size": 22.8}}}, {"quantity": "the energy to take off AlO(g), in eV", "methods_and_checks": ["r²SCAN+rVV10. Each value is one local removal from the lowest structure that a search found, with ligands from within 5 Å. What stays behind was only relaxed, so a value is an upper bound, and can jump by several eV between members with the atom that was within reach and how well its hole heals. All the methods share those structures, so their agreement doesn't make such a jump a trend in etching. None has been checked against a measurement. RPBE and rev-vdW-DF2 are single points on the r²SCAN+rVV10 structures and lattice, and of those only rev-vdW-DF2 has dispersion. The cell keeps the untreated lattice, so a modified layer can be strained. Energies have no zero-point, thermal or spin–orbit terms, and none is a barrier."], "members": [{"member": "1.2 per nm², or 1/12 for each (1×1) cell of the unreconstructed face", "note": "Bonds cut: 9 Al–Al and 3 Al–O. It had none of its 1 ligand, and took 1 from other atoms.", "r²SCAN+rVV10": 6.3, "RPBE": 5.09, "rev-vdW-DF2": 5.55}, {"member": "3.6 per nm², or 1/4 for each (1×1) cell of the unreconstructed face", "note": "Bonds cut: 9 Al–Al and 2 Al–O. It had 1 of its 1 ligand already.", "r²SCAN+rVV10": 6.68, "RPBE": 5.35, "rev-vdW-DF2": 5.86}, {"member": "4.8 per nm², or 1/3 for each (1×1) cell of the unreconstructed face", "note": "Bonds cut: 8 Al–Al and 2 Al–O. It had 1 of its 1 ligand already.", "r²SCAN+rVV10": 6.61, "RPBE": 5.31, "rev-vdW-DF2": 5.8}, {"member": "7.3 per nm², or 1/2 for each (1×1) cell of the unreconstructed face", "note": "Bonds cut: 9 Al–Al and 2 Al–O. It had 1 of its 1 ligand already.", "r²SCAN+rVV10": 6.9, "RPBE": 5.51, "rev-vdW-DF2": 6.02}, {"member": "10.9 per nm², or 3/4 for each (1×1) cell of the unreconstructed face", "note": "Bonds cut: 9 Al–Al and 3 Al–O. It had none of its 1 ligand, and took 1 from other atoms.", "r²SCAN+rVV10": 7.21, "RPBE": 5.66, "rev-vdW-DF2": 6.19}, {"member": "14.5 per nm², or 1 for each (1×1) cell of the unreconstructed face", "note": "Bonds cut: 9 Al–Al and 4 Al–O. It had 1 of its 1 ligand already.", "r²SCAN+rVV10": 8.65, "RPBE": 6.87, "rev-vdW-DF2": 7.59}, {"member": "21.8 per nm², or 3/2 for each (1×1) cell of the unreconstructed face", "note": "Bonds cut: 5 Al–O and 5 Al–Al. It had 1 of its 1 ligand already.", "r²SCAN+rVV10": 8.75, "RPBE": 6.41, "rev-vdW-DF2": 7.59}, {"member": "29.0 per nm², or 2 for each (1×1) cell of the unreconstructed face", "note": "Bonds cut: 6 Al–Al and 3 Al–O. It had 1 of its 1 ligand already.", "r²SCAN+rVV10": 8.14, "RPBE": 6.47, "rev-vdW-DF2": 7.27}], "agreement": {"margin": 0.03, "all methods": {"on_each_member's_sign": {"agree": 8, "disagree": 0}, "on_each_pair's_order": {"agree": 26, "disagree": 2}}, "RPBE against r²SCAN+rVV10": {"on_each_member's_sign": {"agree": 8, "disagree": 0}, "on_each_pair's_order": {"agree": 26, "disagree": 2}, "mean_difference": -1.57, "mean_absolute_difference_as_percent_of_the_mean_size": 21.2, "mean_absolute_difference_in_changes_between_members_as_percent_of_their_mean_size": 35.9}, "rev-vdW-DF2 against r²SCAN+rVV10": {"on_each_member's_sign": {"agree": 8, "disagree": 0}, "on_each_pair's_order": {"agree": 27, "disagree": 0, "too_close_to_tell": 1}, "mean_difference": -0.921, "mean_absolute_difference_as_percent_of_the_mean_size": 12.4, "mean_absolute_difference_in_changes_between_members_as_percent_of_their_mean_size": 14.8}}}]}